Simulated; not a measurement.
{"formula": "BaZnAsF", "space_group": "P4/nmm", "property": "surface energy and band edges", "of": {"face": "(1 0 2)", "termination": "ZnF, with BaAs at 0.58 Å beneath it as cut"}, "method": {"name": "r²SCAN on a slab, with HSE06 for the band edges that are marked so", "program": "dft", "known_error": "In our tests on ten faces, ionisation energies were on average 0.4 eV off in HSE06 and 0.8 in r²SCAN, and up to 1.1 and 1.7 too low (MgO), and seven faces' affinities 0.3 and 0.4 eV off on average, and up to 0.9 and 1.2; the surface energy is untested."}, "notes": ["The cut breaks 7.4 Ba–As (3.46 Å), 3.7 Ba–F (2.63 Å) and 3.7 Zn–As (2.58 Å) bonds per nm², besides 3.7 Zn–Zn (2.99 Å) contacts, for the two new faces together.", "The slab is bare and stoichiometric. A learned potential (PET-OMat) chose its cut and starting positions, from which r²SCAN relaxed it, with its middle held. A reconstruction may have been missed."], "values": {"surface_energy_J_per_m2": 0.49, "ionisation_energy_eV": 3.53, "electron_affinity_eV": 2.93, "ionisation_energy_hse06_eV": 3.72, "electron_affinity_hse06_eV": 2.71, "gap_at_face_eV": 0.59, "tensile_surface_stress_averaged_over_directions_N_per_m": 0.8, "outer_atoms_move_out_from_slab_middle_A": {"F": 0.0, "Zn": -0.37}}, "structure": {"origin_choice": 2, "cell": {"a": 4.234, "c": 9.566}, "sites": [["Ba", "2c", 0.25, 0.25, 0.3366], ["Zn", "2a", 0.75, 0.25, 0], ["As", "2c", 0.25, 0.25, 0.8455], ["F", "2b", 0.75, 0.25, 0.5]], "relaxed_in": "r²SCAN", "starting_structure": "a calculated one from the Materials Project", "slab": {"atoms": 48, "thickness_A": 19.0, "surface_cell": {"a": 4.23, "b": 12.78, "gamma": 90.0}}}, "ground_state": {"method": "r²SCAN", "program": "dft", "energy_above_hull_meV_per_atom": 0, "magnetic_order": "none"}, "notes_on_the_results": {"notes": ["The remaining notes are on the crystal's structure and ground state.", "At its size, the gap in r²SCAN is typically 20 to 40% too narrow, by our tests, and can be under half the real one."]}, "run_times": {"this_property": ["The learned potential PET-OMat, first guess at the structure, which DFT may not use (8 atoms): 12 s on 4 vCPUs (AMD EPYC).", "The learned potential PET-OMat, screening and relaxations of candidate slabs, 3 runs (at most 128 atoms): from 26 s (1 face) to 3.6 min (13 faces) on 16 vCPUs, summing to 4.6 min.", "r²SCAN relaxation in a fixed cell, 8 runs (cell with vacuum): from 16 s (24 atoms, 18 k-points, 4 steps) to 81 s (48 atoms, 12 k-points, 6 steps) on 16 vCPUs (AMD EPYC), summing to 4.7 min.", "r²SCAN single point, 8 runs: from 12 s (8 atoms, 231 k-points) to 50 s (32 atoms, 8 k-points, cell with vacuum) on 4 vCPUs, summing to 4.3 min.", "r²SCAN single point, 7 runs (21 k-points, cell with vacuum): from 13 s (24 atoms) to 40 s (40 atoms) on 16 vCPUs (AMD EPYC), summing to 2.7 min.", "r²SCAN single point with band energies, 4 runs (21 k-points, bands at 21 k-points, cell with vacuum): from 48 s (40 atoms) to 62 s (48 atoms) on 16 vCPUs (AMD EPYC), summing to 3.5 min.", "r²SCAN single point with band energies (8 atoms, 147 k-points, bands at 1 k-point): 12 s on 4 vCPUs (AMD EPYC).", "HSE06 single point (8 atoms, 147 k-points): 17 s on 16 vCPUs (AMD EPYC).", "HSE06 single point, 4 runs (8 k-points, cell with vacuum): from 6.7 min (24 atoms) to 47 min (32 atoms) on 16 vCPUs (AMD EPYC), summing to 88 min.", "Together these used 28 vCPU-hours.", "These runs were for 4 cuts of its faces together."]}}